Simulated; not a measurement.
{"formula": "Sr3SnGe3", "space_group": "Cmcm", "property": "electric field gradients and quadrupole couplings", "method": {"name": "r²SCAN", "program": "dft", "known_error": "In our tests on 74 crystals, 83 quadrupole couplings of various elements lay typically 10% from the measured ones, and within 25% four times in five, though small ones can be far off."}, "notes": ["The gradients are for atoms at rest. Vzz is the tensor's principal value of largest size. A coupling is the size of eQVzz/h, for the isotope's tabulated quadrupole moment Q (Stone, IAEA, INDC(NDS)-0833, 2021). A site's number counts its element's sites in the structure's order.", "Spin–orbit coupling is left out, which can move the gradients at and beside Sn. In our tests it moved some heavy elements' by next to nothing, and Bi's in Bi₂Se₃ by over half."], "caution": "Some of these results are doubtful; see the notes after them.", "structure": {"cell": {"a": 4.687, "b": 11.395, "c": 14.68}, "sites": [["Sr", "4c", 0, 0.0033, 0.25], ["Sr", "8f", 0, 0.2938, 0.099], ["Sn", "4a", 0, 0, 0], ["Ge", "4c", 0, 0.7141, 0.25], ["Ge", "8f", 0, 0.415, 0.6072]], "relaxed_in": "r²SCAN", "starting_structure": "a calculated one from the Alexandria database"}, "values": {"sites": {"Sr1": {"Vzz_1e21_V_per_m2": -1.5, "asymmetry": 0.62, "isotope": "87Sr", "quadrupole_coupling_size_MHz": 11.1, "highest_NQR_line_MHz": 1.79}, "Sr2": {"Vzz_1e21_V_per_m2": -1.95, "asymmetry": 0.61, "isotope": "87Sr", "quadrupole_coupling_size_MHz": 14.4, "highest_NQR_line_MHz": 2.32}, "Sn": {"Vzz_1e21_V_per_m2": -24.9, "asymmetry": 0.19}, "Ge1": {"Vzz_1e21_V_per_m2": 8.62, "asymmetry": 0.75, "Vzz_axis": "along c", "isotope": "73Ge", "quadrupole_coupling_size_MHz": 40.9, "highest_NQR_line_MHz": 6.49}, "Ge2": {"Vzz_1e21_V_per_m2": -14.4, "asymmetry": 0.23, "Vzz_axis": "at 88° to its shortest bond (to Ge)", "isotope": "73Ge", "quadrupole_coupling_size_MHz": 68.2, "highest_NQR_line_MHz": 11.3}}}, "ground_state": {"method": "r²SCAN", "program": "dft", "energy_above_hull_meV_per_atom": 45, "magnetic_order": "none"}, "notes_on_the_results": {"notes": ["By Löwdin's projections, Ge1's p orbital along the axis of Vzz holds 0.82 electrons, and the two across it 1.08 each on average; Ge2's p orbital along the axis of Vzz holds 1.21 electrons, and the two across it 0.86 each on average. These counts move charge from anions to cations, so they compare only between sites with like neighbours, and to about 0.03 electron. In our tests such counts followed large changes of a gradient, but not always those of about 10%.", "At Sr1, Sr2 and Sn, a coarser mesh of k-points may change the gradient by up to a quarter, or by 0.04 × 10²¹ V/m² where it is small."]}, "run_times": {"this_property": ["r²SCAN single point with electric field gradients, 2 runs (14 atoms): 15 s (288 k-points) and 21 s (480 k-points) on 16 vCPUs (AMD EPYC).", "r²SCAN single point (14 atoms, 288 k-points): 19 s on 16 vCPUs (AMD EPYC).", "Together these used 15 vCPU-minutes."]}}